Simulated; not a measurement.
{"formula": "BiMn2O5", "space_group": "Pbam", "property": "relaxed structure and formation energy", "method": {"name": "r²SCAN+U (U = 1.7 eV on Mn)", "program": "dft", "known_error": "On oxides and halides with a U in our tests, it missed measured formation enthalpies by 0.03 eV per atom and volumes by 1% on average. Its competing phases and elements may have used any of our builds. Put on one zero, their energies agreed within 0.13 meV per atom in nine of ten, but about one magnetic run in fifty ended in another state."}, "notes": ["The values with spin–orbit coupling rest on a further run, with no atom moved and the spins started along c. All the others leave it out. In our tests on four compounds of Pb, formation energies lay 0.12 eV per atom below measured enthalpies on average without the coupling, and 0.03 below with it.", "The hull is built from a list of measured and predicted phases of these elements, in the same method. Most of those were relaxed by a learned potential and then loosely by DFT, which in a few left the potential's cell as it was.", "The energies of the metals with a U, and of O₂, F₂ and Cl₂, each have a shift that is fitted to measured formation enthalpies.", "A label such as Mn1 counts that element's sites, in the structure's order.", "The formation energy is relative to rhombohedral Bi, Mn's fitted energy and O₂'s fitted energy.", "Our list of phases has no other structure of this formula, so none was compared.", "Its gap is called direct or indirect in the zone of the magnetic cell, which is twice as large as the crystal's primitive cell and folds its bands.", "In our tests on oxides, the gap in r²SCAN with a U missed measured ones by 0.5 eV on average, and was about as often too wide as too narrow.", "r²SCAN+U can choose the wrong magnetic order, or give one to a crystal that really has none."], "caution": "Some of these results are doubtful; see the notes after them.", "structure": {"cell": {"a": 7.562, "b": 8.555, "c": 5.785}, "sites": [["Bi", "4g", 0.158, 0.3348, 0], ["Mn", "4e", 0, 0, 0.259], ["Mn", "4h", 0.0927, 0.6503, 0.5], ["O", "4f", 0, 0.5, 0.2859], ["O", "4g", 0.1543, 0.0561, 0], ["O", "4h", 0.1448, 0.0727, 0.5], ["O", "8i", 0.1128, 0.8004, 0.2531]], "relaxed_in": "r²SCAN+U (U = 1.7 eV on Mn)", "before_relaxation": {"source": "a measured one from the Crystallography Open Database", "space_group": "Pbam", "cell": {"a": 7.54, "b": 8.534, "c": 5.766}, "sites": [["Bi", "4g", 0.1597, 0.3357, 0], ["Mn", "4e", 0, 0, 0.262], ["Mn", "4h", 0.093, 0.646, 0.5], ["O", "4f", 0, 0.5, 0.281], ["O", "4g", 0.147, 0.075, 0], ["O", "4h", 0.147, 0.082, 0.5], ["O", "8i", 0.114, 0.824, 0.25]]}}, "values": {"formation_energy_eV_per_atom": -1.814, "energy_above_hull_meV_per_atom": 0, "band_gap_eV": 1.57, "gap_is_direct": false, "least_direct_gap_eV": 1.68, "density_g_per_cm3": 7.08, "volume_Å3_per_atom": 11.69, "magnetic_order": "antiferromagnetic", "kind_of_order_is_decided_in_this_method": true, "net_moment_μB_per_formula_unit": 0.0, "formation_energy_with_spin_orbit_eV_per_atom": -1.75, "band_gap_with_spin_orbit_eV": 1.5, "dimensions_of_bonding": 3, "is_polar": false, "nearest_neighbours_Å": {"Mn–O": 1.88, "Bi–O": 2.29}, "neighbours": {"Bi": "8 O at 2.29 to 2.77 Å", "Mn1": "6 O (2 at 1.88, 2 at 1.91 and 2 at 1.96 Å) [MnO₆ octahedron, angles 80 to 98°]", "Mn2": "5 O (2 at 1.92, 2 at 1.93 and 1 at 2.09 Å) [MnO₅ square pyramid]", "O1 and O2": "2 Mn at 1.92 to 1.96 Å (100° apart) and 2 Bi at 2.37 to 2.48 Å", "O3": "3 Mn (2 at 1.88 and 1 at 2.09 Å)", "O4": "2 Mn at 1.91 and 1.93 Å (123° apart) and 2 Bi at 2.29 and 2.77 Å"}, "shortest_distances_of_other_pairs_Å": {"Mn–Mn": 2.79, "Bi–Mn": 3.31, "Bi–Bi": 3.7}, "lowest_mixture_of_other_formulas": [{"formula": "Bi3Mn3O11", "space_group": "Pn-3", "share_of_atoms": 0.531, "formation_energy_eV_per_atom": -1.637, "structure_is_by_analogy": true}, {"formula": "Mn2O3", "space_group": "Pbca", "share_of_atoms": 0.391, "formation_energy_eV_per_atom": -2.018, "structure_is_from": "the Materials Project"}, {"formula": "Bi2O3", "space_group": "P2_1/c", "share_of_atoms": 0.078, "formation_energy_eV_per_atom": -1.373, "structure_is_from": "the Materials Project"}], "energy_above_that_mixture_meV_per_atom": -49}, "measured": ["Measured at an unlisted temperature: a = 7.540 Å, b = 8.534 Å and c = 5.766 Å (Niizeki and Wachi, Zeitschrift für Kristallographie 127, 173, 1968; COD 9008146). The relaxed volume is 0.9% larger. In the measured cell, the relaxed fractional coordinates put every atom within 0.21 Å of its measured place.", "The measured magnetic order is antiferromagnetic, non-collinear, doubling the 7.5 Å and 5.8 Å axes, by neutron diffraction, on a powder, at low temperature (quoted by Granado et al., arXiv:0711.4742, 2007).", "The measured Néel temperature is 39 K (quoted by Vecchini et al., arXiv:0710.2065, 2007).", "The measured direction of the moments is nearly along the 7.5 Å axis, by magnetic susceptibility, on a single crystal (Granado et al., arXiv:0711.4742, 2007).", "The measured bulk modulus is 138 GPa, by x-ray diffraction under pressure, on a powder (López-de-la-Torre et al., Journal of Solid State Chemistry, 2009).", "A real order can be non-collinear, or repeat over a longer distance than any of the few arrangements that are calculated.", "Measured: band gap 1.2 eV (approximate value).", "Measured: density 7.33 g/cm³ (pycnometry).", "Measured: volume 11.59 Å³/atom (diffraction)."], "notes_on_the_results": {"notes": ["DFT reaches this structure both by itself and after a learned potential has taken the relaxation's first steps. No distortion of lower symmetry was looked for, except any that an order of spins or orbitals brings, so the crystal may be unstable against one.", "An atom of Mn has a shortest bond of 1.88 Å, against 1.73 in the starting structure. So it may have ended in a higher spin state than the real crystal's, and then the structure, moments and gap aren't the real one's.", "Through its 8 O, Bi shares edges with 3 Bi and 6 Mn, and corners with 2 Bi and 4 Mn. Through its 6 O, Mn1 shares edges with 4 Bi and 2 Mn, and corners with 4 Mn (Mn–O–Mn 123 to 131°). Through its 5 O, Mn2 shares edges with 2 Bi and 1 Mn, and corners with 4 Bi and 4 Mn (Mn–O–Mn 123 to 131°).", "The relaxed crystal is itself among the listed phases, one from the Materials Project, and the Materials Project or the COD lists a sample in its space group.", "Occupations of the d shells' natural orbitals, out of 1 for each spin, with U = 1.7 eV on Mn: Mn1, majority 0.99 × 3, 0.51 × 2 and minority 0.31 × 2, 0.13 × 2, 0.09; Mn2, majority 0.99 × 3, 0.96, 0.47 and minority 0.26, 0.12, 0.09, 0.08, 0.07.", "The electrons with a U may settle in several states, and this is the lowest that a search found in this cell."]}, "run_times": {"relaxation_and_ground_state": ["The learned potential PET-OMat, first guess at the structure, which DFT may not use (32 atoms): 13 s on 4 vCPUs (AMD EPYC).", "r²SCAN+U single point, 8 runs (32 atoms, 24 k-points, spin-polarised): 24 to 54 s each on 4 vCPUs (AMD EPYC), summing to 4.6 min.", "r²SCAN+U single point, 56 runs (spin-polarised): from 9 s (32 atoms, 48 k-points, light settings) to 2.7 min (64 atoms, 60 k-points) on 16 vCPUs, summing to 26 min.", "r²SCAN+U search for the lowest filling of the orbitals, 3 runs (spin-polarised, light settings): from 35 s to 61 s (both of those: 32 atoms, 8 k-points) on 4 vCPUs (AMD EPYC), summing to 2.4 min.", "r²SCAN+U relaxation, 6 runs (spin-polarised): from 24 s (32 atoms, 24 k-points, 7 steps) to 71 s (64 atoms, 12 k-points, 6 steps) on 16 vCPUs, summing to 4.0 min.", "r²SCAN+U single point with band energies, 3 runs (64 atoms, spin-polarised): from 36 s (8 k-points, bands at 12 k-points) to 8.2 min (60 k-points, bands at 81 k-points) on 16 vCPUs, summing to 14 min.", "r²SCAN+U+SOC single point with band energies (64 atoms, 8 k-points, bands at 12 k-points): 14 min on 32 vCPUs (Intel Xeon).", "Together these used 19 vCPU-hours."]}}